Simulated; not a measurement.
{"formula": "NaSr2UF8", "space_group": "I4/mmm", "property": "effective masses", "method": {"name": "r²SCAN+U without spin–orbit coupling or phonons, as the bare bands' conductivity masses, averaged over each edge's carriers at 300 K", "program": "The DFT code and BoltzTraP2 26.3.1"}, "notes": ["A carrier's mass is the harmonic mean over directions.", "The distance to the next band is the least at one k-point, among the states within 0.1 eV of the edge.", "A density-of-states mass is that of one band with both spins which would hold as many carriers.", "The moments are held in their order, which a real crystal may have lost at 300 K. Another order, even of nearly the same energy, can halve or double a heavy mass.", "Values are capped at 50 mₑ. A heavier mass is only rough, and the interpolation's noise can make it far too light.", "These masses can depend strongly on the U, and with the same U two codes differed by a quarter in one of our tests. Real carriers in such a crystal may hop as small polarons, which are left out.", "In reality an actinide's 5f bands are much changed by spin–orbit coupling and by correlation, which are left out, so the figures for any edge that is made of them are only a rough guide.", "Coordinates of k are in the reciprocal axes of the conventional cell.", "The remaining notes are on the crystal's structure and ground state.", "The ground state's moments on uranium are the spins alone, without the orbital moments that spin–orbit coupling brings. The real moments on uranium, and their order, may be quite different, or they may vanish.", "In our tests on UO₂, CeO₂ and CeF₃, the gap in r²SCAN+U was about 1 to 3 eV too narrow (against the measured gaps in Chen and Kaltsoyannis, J. Phys. Chem. C 126, 11426, 2022; Lukens et al., Chemical Science, 2023; and Itoh et al., Journal of Luminescence, 2009).", "With spin–orbit coupling a gap in r²SCAN+U is usually too narrow, so it needn't be nearer the real one than the gap without.", "r²SCAN+U can choose the wrong magnetic order, or give one to a crystal that really has none."], "caution": "Some of these results are doubtful; see the notes after them.", "structure": {"cell": {"a": 5.731, "c": 11.461}, "sites": [["Na", "2a", 0, 0, 0], ["Sr", "4d", 0, 0.5, 0.25], ["U", "2b", 0, 0, 0.5], ["F", "16m", 0.244, 0.244, 0.3767]], "relaxed_in": "r²SCAN+U (U = 1 eV on uranium)", "starting_structure": "a calculated one, made by putting other elements into a structure from the Materials Project or the Crystallography Open Database and relaxing it with the learned potential PET-OMat"}, "values": {"electron_mass_mₑ": 0.53, "electron_density_of_states_mass_mₑ": 0.33, "effective_density_of_conduction_states_at_300_K_per_cm3": 4.8e+18, "conduction_bottom_at": "Γ", "distance_to_the_next_conduction_band_of_its_spin_eV": 0.66, "distance_to_the_conduction_bottom_of_the_other_spin_eV": 0.11, "hole_mass_mₑ": "over 50", "hole_masses_by_direction_mₑ": {"in the ab plane": "over 50", "along c": "over 50"}, "hole_density_of_states_mass_mₑ": 48, "effective_density_of_valence_states_at_300_K_per_cm3": 8.4e+21, "valence_top_at": "zone-boundary point k = (0.5, 0.5, 0)", "distance_to_the_next_valence_band_of_its_spin_eV": 0.0, "distance_to_the_valence_top_of_the_other_spin_eV": "over 3"}, "ground_state": {"method": "r²SCAN+U", "program": "dft", "energy_above_hull_meV_per_atom": 17, "magnetic_order": "ferromagnetic", "kind_of_order_is_decided_in_this_method": false}, "notes_on_the_results": {"notes": ["Holes, whose edge lies at the zone-boundary point k = (0.5, 0.5, 0): 430 mₑ in the ab plane and 690 along c, with a harmonic mean of 490. Their density-of-states mass, that of one band with both spins which would hold as many carriers as all their valleys do, is 48.1 mₑ. At the edge's own wavevector, the next band of its spin lies 0.01 eV lower. Among the states within 0.1 eV of the edge, that vertical distance falls to zero. The other spin's edge lies about 5.72 eV lower.", "The remaining notes are on the crystal's structure and ground state.", "The magnetic order is undecided, since the lowest states are too close to rank with confidence.", "The gap depends on the order: in r²SCAN+U and on the same k-points, another state, with opposed spins and no net moment, has a gap that is 0.06 eV wider."], "on_the_method": {"known_error": "We have no test on magnets or on bands as narrow as its holes', whose masses depend strongly on the functional and the U, and whose real carriers often hop as small polarons."}}, "run_times": {"this_property": ["r²SCAN+U single point with band energies, 5 runs (12 atoms, 256 k-points, spin-polarised): from 15 s (bands at 30 k-points) to 49 s (bands at 320 k-points) on 16 vCPUs, summing to 2.0 min.", "BoltzTraP2, band interpolation and Boltzmann transport (12 atoms, 5 bands, 100 irreducible k-points): 4 s on 4 vCPUs (AMD EPYC).", "Together these used 32 vCPU-minutes."]}}